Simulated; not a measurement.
{"formula": "ZrO2", "space_group": "Pbca", "property": "pair of antisites", "of": {"defect": "O and Zr on each other's sites", "ends_as": "another defect, in which an exchanged atom lies far from the site that it was given", "charge": 0}, "method": {"name": "r²SCAN supercell, relaxed in a fixed cell", "program": "dft", "known_error": "It wasn't checked against measurement; in our tests larger cells changed it by up to 0.52 eV, and may change it by more where the two atoms aren't neighbours or leave their sites."}, "notes": ["Two nearby atoms of unlike elements, from among O and Zr, were exchanged in a supercell of 96 atoms that repeats every 10.5 Å, and all atoms were relaxed in the fixed cell.", "Only the neutral defect was calculated, though in a crystal with a gap a charged one may cost less.", "An element's sites are numbered in the order in which the structure lists them.", "The remaining notes are on the crystal's structure and ground state.", "The gap in r²SCAN is typically 20 to 30% too narrow, by our tests."], "caution": "Some of these results are doubtful; see the notes after them.", "structure": {"cell": {"a": 5.099, "b": 10.092, "c": 5.27}, "sites": [["Zr", "8c", 0.247, 0.1156, 0.0342], ["O", "8c", 0.0021, 0.0222, 0.7388], ["O", "8c", 0.1277, 0.7104, 0.3742]], "relaxed_in": "r²SCAN", "starting_structure": "a calculated one from the Materials Project"}, "values": {"energy_to_exchange_two_nearby_atoms_eV": 15.04}, "ground_state": {"method": "r²SCAN", "program": "dft", "energy_above_hull_meV_per_atom": 13, "magnetic_order": "none"}, "notes_on_the_results": {"notes": ["The cheapest pair that stays exchanged is O1–Zr (4.57 Å), whose exchange takes 15.04 eV.", "The exchanged Zr ends 1.1 Å and the exchanged O ends 1.8 Å from the site that it was given, so the energy is that of what the swap turns into, and not of a plain pair of antisites. The distances that shorten by 0.4 Å or more, to under 3.6 Å, are 1 O–Zr from 2.84 to 2.12 Å, 1 Zr–Zr from 4.01 to 3.16 Å, 1 O–Zr from 3.78 to 2.21 Å, 2 O–Zr from 3.33 to 2.33 Å, 1 Zr–Zr from 4.06 to 3.38 Å, 1 O–Zr from 2.86 to 2.33 Å and 23 more, which may include new bonds. In all, 2 Zr and 3 O move by 0.6 to 1.8 Å.", "The crystal's gap in r²SCAN is 4.28 eV, and the swap leaves 2.0 electrons in it, about 0.6 eV above the valence band, and 2.0 electrons in it, about 2.6 eV above the valence band. Its empty levels lie down to about 0.3 eV under the conduction band.", "A learned potential (PET-OMat) finds that O1–Zr (4.57 Å) goes back, so DFT started that pair from the undistorted crystal. Also relaxed: O1–Zr (4.26 Å), 0.54 eV higher; O1–Zr (4.17 Å), 0.64 eV higher; O1–Zr (4.01 Å), 0.90 eV higher; O1–Zr (4.49 Å), 1.01 eV higher; O1–Zr (4.15 Å), 1.16 eV higher; O1–Zr (4.03 Å), 1.18 eV higher; O1–Zr (4.25 Å), 1.86 eV higher. O1–Zr (2.23 Å), O2–Zr (2.05 Å), O2–Zr (2.13 Å), O2–Zr (2.19 Å), O1–Zr (2.16 Å), O1–Zr (2.18 Å), O1–Zr (2.21 Å), O2–Zr (3.45 Å), O2–Zr (3.36 Å), O2–Zr (3.66 Å), O1–Zr (4.06 Å), O1–Zr (4.21 Å), O1–Zr (4.60 Å) and O1–Zr (4.53 Å) don't count, since on relaxing one of the two atoms goes back to its own site, or to another site of its element, or a like atom takes the site that it left. But the exchange of O1–Zr (2.16 Å) then leaves another defect, with an atom of O 1.2 Å from the nearest O site. That takes only about 4.7 eV, on the relaxation's k-points and with no further check, so the crystal may disorder more easily than its swap suggests. The relaxation kept any symmetry that the pair has, which may be all that stops its atoms from going back.", "The remaining notes are on the crystal's structure and ground state.", "The crystal lies 13 meV per atom above another structure of this formula, a measured one (COD 2300296) in space group P2_1/c."]}, "run_times": {"this_property": ["The learned potential PET-OMat, relaxations of a supercell with an antisite pair, 2 runs (96 atoms): 2.4 min (7 defect positions) and 3.7 min (15 defect positions) on 16 vCPUs.", "r²SCAN relaxation in a fixed cell, 23 runs (96 atoms, 9 k-points): from 52 s (5 steps) to 23 min (43 steps) on 16 vCPUs (AMD EPYC), summing to 92 min.", "r²SCAN single point, 45 runs (96 atoms): from 42 s to 2.1 min (both of those: 9 k-points, spin-polarised) on 16 vCPUs (AMD EPYC), summing to 55 min.", "r²SCAN single point, 2 runs (24 atoms): 10 s (36 k-points) and 20 s (108 k-points) on 4 vCPUs (AMD EPYC).", "Together these used 41 vCPU-hours.", "Its runs, timed or not, include those on the perfect crystal."]}}